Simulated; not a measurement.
{"formula": "Sr2Am(PO4)2", "space_group": "R-3m", "property": "relaxed structure and formation energy", "method": {"name": "r²SCAN", "program": "dft", "known_error": "On compounds of Pa to Cm in our tests, with or without rVV10, it missed over 50 measured formation enthalpies by 0.07 to 0.08 eV per atom and 147 volumes by 2.2% on average."}, "notes": ["DFT took every step of the relaxation. No distortion of lower symmetry was looked for, except any that an order of spins or orbitals brings, so the crystal may be unstable against one.", "The values with spin–orbit coupling rest on a further run, with no atom moved and the spins started along c. All the others leave it out. With Pa to Cm we haven't tested the coupling's effect on the formation energy against measurement, and it can differ much between functionals and between programs.", "The hull is built from a list of measured and predicted phases of these elements, in the same method. Most of those were relaxed by a learned potential and then loosely by DFT, which in a few left the potential's cell as it was.", "In our tests the cohesive energies of Th to Cm missed by up to 1 eV per atom.", "The density takes Am's mass number as 243.", "A label such as O1 counts that element's sites, in the structure's order.", "Our list of phases has no other structure of this formula, so none was compared.", "Nearly all the compounds of Am from which the hull is built are copies of like elements' compounds, so a missing competing phase is likelier than usual.", "A partly filled 5f shell has several states in r²SCAN, and a calculation can end in one that is up to 0.1 eV per atom above the lowest, with another gap and another ranking of the magnetic orders. In our tests against measurement, r²SCAN bound trivalent americium too weakly, by about 0.8 eV for each Am atom, and tetravalent by 0.4. So it can make americium divalent where it really isn't.", "The moments on americium are the spins alone, without the orbital moment. In trivalent americium, the usual kind, the orbital moment cancels the spin, so americium may really have no moment.", "Americium has no stable isotope, so this crystal is radioactive.", "Its two gaps alone don't show whether spin–orbit coupling has inverted the bands.", "With spin–orbit coupling a gap in r²SCAN is usually too narrow, unless the bands are inverted, so it needn't be nearer the real one than the gap without.", "r²SCAN can choose the wrong magnetic order, or give one to a crystal that really has none."], "caution": "Some of these results are doubtful; see the notes after them.", "structure": {"cell": {"a": 5.404, "c": 19.929}, "sites": [["Sr", "6c", 0, 0, 0.2074], ["Am", "3a", 0, 0, 0], ["P", "6c", 0, 0, 0.4076], ["O", "6c", 0, 0, 0.3306], ["O", "18h", 0.1555, 0.8445, 0.5659]], "relaxed_in": "r²SCAN", "before_relaxation": {"source": "a guess, made by putting other elements into another crystal's structure, with its cell estimated from like compounds, by learned potentials and a fit to DFT's volumes", "space_group": "R-3m", "cell": {"a": 5.42, "c": 19.912}, "sites": [["Sr", "6c", 0, 0, 0.2064], ["Am", "3a", 0, 0, 0], ["P", "6c", 0, 0, 0.4066], ["O", "6c", 0, 0, 0.3294], ["O", "18h", 0.1559, 0.8441, 0.5668]]}}, "values": {"formation_energy_eV_per_atom": -3.057, "energy_above_hull_meV_per_atom": 32, "cohesive_energy_eV_per_atom": 5.78, "band_gap_eV": 0.78, "gap_is_direct": false, "least_direct_gap_eV": 0.81, "density_g_per_cm3": 6.01, "volume_Å3_per_atom": 12.93, "magnetic_order": "ferromagnetic", "kind_of_order_is_decided_in_this_method": false, "net_moment_μB_per_formula_unit": 7.0, "formation_energy_with_spin_orbit_eV_per_atom": -3.036, "band_gap_with_spin_orbit_eV": 0.36, "dimensions_of_bonding": 3, "is_polar": false, "nearest_neighbours_Å": {"P–O": 1.53, "Sr–O": 2.46, "Am–O": 2.61}, "neighbours": {"Sr": "10 O (1 at 2.46, 3 at 2.70 and 6 at 2.75 Å)", "Am": "12 O (6 at 2.61 and 6 at 3.12 Å)", "P": "4 O (1 at 1.53 and 3 at 1.55 Å)", "O1": "1 P at 1.53 Å, 1 Sr at 2.46 Å and 3 Am at 3.12 Å", "O2": "1 P at 1.55 Å, 1 Am at 2.61 Å and 3 Sr (1 at 2.70 and 2 at 2.75 Å)"}, "shortest_distances_of_other_pairs_Å": {"Am–P": 3.45, "Sr–Sr": 3.52}, "lowest_mixture_of_other_formulas": [{"formula": "Sr3(PO4)2", "space_group": "R-3m", "share_of_atoms": 0.667, "formation_energy_eV_per_atom": -3.162, "structure_is_from": "the Materials Project"}, {"formula": "AmPO4", "space_group": "P2_1/c", "share_of_atoms": 0.25, "formation_energy_eV_per_atom": -2.998, "structure_is_by_analogy": true}, {"formula": "Am2O3", "space_group": "Ia-3", "share_of_atoms": 0.064, "formation_energy_eV_per_atom": -3.215}, {"formula": "AmP", "space_group": "Fm-3m", "share_of_atoms": 0.019, "formation_energy_eV_per_atom": -1.345}], "energy_above_that_mixture_meV_per_atom": 32}, "notes_on_the_results": {"notes": ["Through its 10 O, Sr shares faces with 3 Sr and 4 Am, edges with 3 P, and corners with 6 Sr and 4 P. Through its 12 O, Am shares faces with 8 Sr, and edges with 6 Am and 6 P. Through its 4 O, P shares edges with 3 Sr and 3 Am, and corners with 4 Sr.", "The formation energy is relative to fcc Sr (ferromagnetic in r²SCAN, unlike the real metal; the moments lower that metal by about 8 meV per Sr atom), distorted double hcp Am (antiferromagnetic in r²SCAN, unlike the real metal), black P (measured enthalpies usually start from red P or else from white P, which lies higher) and O₂ molecules.", "The relaxed crystal is itself among the listed phases, one built by analogy with a form of Sr₂EuP₂O₈.", "The magnetic order is undecided, since the lowest states are too close to rank with confidence.", "The gap depends on the order: in r²SCAN and on the same k-points, another state, with opposed spins and no net moment, has a gap that is 0.16 eV wider.", "The band gap is indirect, from the zone-boundary point k = (0.5, 0, 0.5) to Γ. Both edges of the gap belong to the majority spin. The least direct gap within one spin lies at Γ. r²SCAN puts the filled 5f levels of americium too high and the empty ones too low, so the real gap may be much wider than r²SCAN's, as it was by 1.5 to 2 eV in our tests of three dioxides. Here k is in the reciprocal axes of the conventional cell."]}, "run_times": {"relaxation_and_ground_state": ["r²SCAN single point, 5 runs (13 atoms, spin-polarised): from 28 s (128 k-points, light settings) to 71 s (242 k-points) on 4 vCPUs (Intel Xeon), summing to 4.6 min.", "r²SCAN single point, 4 runs (26 atoms, spin-polarised): from 11 s (64 k-points, light settings) to 24 s (121 k-points) on 16 vCPUs (Intel Xeon), summing to 77 s.", "r²SCAN relaxation (13 atoms, 128 k-points, spin-polarised, 7 steps): 35 s on 16 vCPUs (Intel Xeon).", "r²SCAN single point with band energies, 2 runs (13 atoms, 242 k-points, spin-polarised): 30 s (bands at 91 k-points) and 37 s (bands at 19 k-points) on 16 vCPUs (Intel Xeon).", "r²SCAN single point with band energies (13 atoms, 108 k-points, bands at 15 k-points, spin-polarised): 41 s on 4 vCPUs (Intel Xeon).", "r²SCAN+SOC single point with band energies, 2 runs (13 atoms, 108 k-points): 72 s (bands at 15 k-points) and 2.1 min (with a search for the band edges over many further k-points) on 16 vCPUs (Intel Xeon).", "Together these used 2.0 vCPU-hours."]}}